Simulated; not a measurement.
{"formula": "Sc6Sn2Sb", "space_group": "P-62m", "property": "a calculation that gave no result", "of": {"calculation": "magnetocrystalline anisotropy", "settings": {"functional": "r2SCAN", "self-consistent": false}}, "method": {"name": "magnetocrystalline anisotropy, for the crystal as relaxed in r²SCAN", "program": "dft"}, "notes": ["The remaining notes are on the crystal's structure and ground state.", "r²SCAN can give a metal moments that are too large, or that the real one lacks, and can choose the wrong order."], "caution": "The crystal's structure or ground state is in some doubt; see the notes after the results.", "structure": {"cell": {"a": 7.717, "c": 4.169}, "sites": [["Sc", "3f", 0.2573, 0, 0], ["Sc", "3g", 0.5911, 0, 0.5], ["Sn", "2c", "1/3", "2/3", 0], ["Sb", "1b", 0, 0, 0.5]], "relaxed_in": "r²SCAN", "starting_structure": "a calculated one from the Alexandria database"}, "ground_state": {"method": "r²SCAN", "program": "dft", "energy_above_hull_meV_per_atom": 58, "magnetic_order": "ferromagnetic", "kind_of_order_is_decided_in_this_method": false}, "notes_on_the_results": {"notes": ["The anisotropy is not settled, since the spins' response to spin–orbit coupling could not be solved.", "The remaining notes are on the crystal's structure and ground state.", "The magnetic order is undecided, since the lowest states are too close to rank with confidence."]}, "run_times": {"this_calculation": ["r²SCAN single point with force-theorem magnetic anisotropy, stopped by an error (9 atoms, 225 k-points, spin-polarised): 48 s on 16 vCPUs (AMD EPYC)."]}}